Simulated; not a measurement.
{"formula": "C6H5Cl3KNO5Ru", "space_group": "P-1", "property": "electric field gradients and quadrupole couplings", "method": {"name": "r²SCAN+rVV10", "program": "dft", "known_error": "In our tests on 74 crystals, 83 quadrupole couplings of various elements lay typically 10% from the measured ones, and within 25% four times in five, though small ones can be far off."}, "notes": ["The gradients are for atoms at rest. Vzz is the tensor's principal value of largest size. A coupling is the size of eQVzz/h, for the isotope's tabulated quadrupole moment Q (Stone, IAEA, INDC(NDS)-0833, 2021). A site's number counts its element's sites in the structure's order.", "Our tests had no ²H, and no ¹⁴N in a molecule. Where water or a CH₃, NH₃ or NH₄ group turns, a measured coupling is an average, and can be far smaller.", "The remaining notes are on the crystal's structure and ground state.", "The gap in r²SCAN+rVV10 is typically 20 to 30% too narrow, by our tests."], "caution": "Some of these results are doubtful; see the notes after them.", "structure": {"cell": {"a": 6.54, "b": 9.567, "c": 10.748, "alpha": 71.52, "beta": 85.38, "gamma": 73.79}, "sites": [["K", "2i", 0.2029, 0.1098, 0.0125], ["Ru", "2i", 0.3242, 0.6721, 0.1906], ["C", "2i", 0.0063, 0.8575, 0.3026], ["C", "2i", 0.0162, 0.2933, 0.4693], ["C", "2i", 0.0781, 0.7172, 0.4066], ["C", "2i", 0.1365, 0.0224, 0.6695], ["C", "2i", 0.1622, 0.1685, 0.4512], ["C", "2i", 0.2753, 0.1604, 0.3256], ["O", "2i", 0.0833, 0.861, 0.1838], ["O", "2i", 0.1335, 0.2177, 0.2174], ["O", "2i", 0.2178, 0.0357, 0.5481], ["O", "2i", 0.2216, 0.6081, 0.3811], ["O", "2i", 0.3368, 0.6042, 0.7592], ["N", "2i", 0.4709, 0.4925, 0.7869], ["H", "2i", 0.0247, 0.6009, 0.6111], ["H", "2i", 0.109, 0.3287, 0.1841], ["H", "2i", 0.1964, 0.9099, 0.7384], ["H", "2i", 0.3555, 0.0408, 0.3356], ["H", "2i", 0.3976, 0.2228, 0.3092], ["Cl", "2i", 0.069, 0.568, 0.1293], ["Cl", "2i", 0.3841, 0.7886, 0.9666], ["Cl", "2i", 0.4625, 0.1969, 0.7464]], "relaxed_in": "r²SCAN+rVV10", "starting_structure": "a measured one from the Crystallography Open Database"}, "values": {"sites": {"K": {"Vzz_1e21_V_per_m2": 1.44, "asymmetry": 0.52, "isotope": "39K", "quadrupole_coupling_size_MHz": 2.1, "highest_NQR_line_MHz": 1.1}, "Ru": {"Vzz_1e21_V_per_m2": 3.3, "asymmetry": 0.36, "isotope": "101Ru", "quadrupole_coupling_size_MHz": 36.7, "highest_NQR_line_MHz": 10.8}, "C1": {"Vzz_1e21_V_per_m2": -2.58, "asymmetry": 0.04}, "C2": {"Vzz_1e21_V_per_m2": 1.79, "asymmetry": 0.41}, "C3": {"Vzz_1e21_V_per_m2": 3.32, "asymmetry": 0.95}, "C4": {"Vzz_1e21_V_per_m2": -3.46, "asymmetry": 0.78}, "C5": {"Vzz_1e21_V_per_m2": -3.99, "asymmetry": 0.17}, "C6": {"Vzz_1e21_V_per_m2": 3.38, "asymmetry": 0.61}, "O1": {"Vzz_1e21_V_per_m2": 13.8, "asymmetry": 0.28, "isotope": "17O", "quadrupole_coupling_size_MHz": 8.51, "highest_NQR_line_MHz": 2.52}, "O2": {"Vzz_1e21_V_per_m2": -17.1, "asymmetry": 0.95, "isotope": "17O", "quadrupole_coupling_size_MHz": 10.6, "highest_NQR_line_MHz": 2.83}, "O3": {"Vzz_1e21_V_per_m2": 14.2, "asymmetry": 0.16, "isotope": "17O", "quadrupole_coupling_size_MHz": 8.8, "highest_NQR_line_MHz": 2.63}, "O4": {"Vzz_1e21_V_per_m2": 10.7, "asymmetry": 0.33, "isotope": "17O", "quadrupole_coupling_size_MHz": 6.62, "highest_NQR_line_MHz": 1.95}, "O5": {"Vzz_1e21_V_per_m2": 8.68, "asymmetry": 0.04, "isotope": "17O", "quadrupole_coupling_size_MHz": 5.37, "highest_NQR_line_MHz": 1.61}, "N": {"Vzz_1e21_V_per_m2": -2.7, "asymmetry": 0.16, "isotope": "14N", "quadrupole_coupling_size_MHz": 1.34, "highest_NQR_line_MHz": 1.06}, "H1": {"Vzz_1e21_V_per_m2": 2.81, "asymmetry": 0.08, "isotope": "2H", "quadrupole_coupling_size_MHz": 0.194, "highest_NQR_line_MHz": 0.149}, "H2": {"Vzz_1e21_V_per_m2": 3.62, "asymmetry": 0.16, "isotope": "2H", "quadrupole_coupling_size_MHz": 0.25, "highest_NQR_line_MHz": 0.198}, "H3": {"Vzz_1e21_V_per_m2": 2.81, "asymmetry": 0.13, "isotope": "2H", "quadrupole_coupling_size_MHz": 0.194, "highest_NQR_line_MHz": 0.152}, "H4": {"Vzz_1e21_V_per_m2": 2.58, "asymmetry": 0.07, "isotope": "2H", "quadrupole_coupling_size_MHz": 0.178, "highest_NQR_line_MHz": 0.137}, "H5": {"Vzz_1e21_V_per_m2": 2.65, "asymmetry": 0.06, "isotope": "2H", "quadrupole_coupling_size_MHz": 0.183, "highest_NQR_line_MHz": 0.14}, "Cl1": {"Vzz_1e21_V_per_m2": 17.9, "asymmetry": 0.28, "Vzz_axis": "at 58° to the line to its nearest atom, an H", "isotope": "35Cl", "quadrupole_coupling_size_MHz": 35.4, "highest_NQR_line_MHz": 17.9}, "Cl2": {"Vzz_1e21_V_per_m2": 18.7, "asymmetry": 0.11, "Vzz_axis": "towards a neighbouring Ru", "isotope": "35Cl", "quadrupole_coupling_size_MHz": 36.9, "highest_NQR_line_MHz": 18.5}, "Cl3": {"Vzz_1e21_V_per_m2": 19.9, "asymmetry": 0.02, "Vzz_axis": "towards a neighbouring Ru", "isotope": "35Cl", "quadrupole_coupling_size_MHz": 39.3, "highest_NQR_line_MHz": 19.6}}}, "ground_state": {"method": "r²SCAN+rVV10", "program": "dft", "energy_above_hull_meV_per_atom": 276, "magnetic_order": "none"}, "notes_on_the_results": {"notes": ["By Löwdin's projections, Cl1's p orbital along the axis of Vzz holds 1.63 electrons, and the two across it 1.94 each on average; Cl2's p orbital along the axis of Vzz holds 1.63 electrons, and the two across it 1.95 each on average; Cl3's p orbital along the axis of Vzz holds 1.61 electrons, and the two across it 1.96 each on average. These counts move charge from anions to cations, so they compare only between sites with like neighbours, and to about 0.03 electron. In our tests such counts followed large changes of a gradient, but not always those of about 10%.", "Where the asymmetry is near 1, Vzz's sign and axis say little."]}, "run_times": {"this_property": ["r²SCAN+rVV10 single point with electric field gradients (44 atoms, 72 k-points): 30 s on 16 vCPUs (AMD EPYC).", "r²SCAN+rVV10 single point (44 atoms, 72 k-points): 41 s on 16 vCPUs (AMD EPYC).", "Together these used 19 vCPU-minutes."]}}